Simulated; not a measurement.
{"film": "amorphous In–Ga–Sn–Zn oxide (In:Ga:Sn:Zn = 2:1:1:2)", "defect": "one added H", "series": "Added H atoms in amorphous In–Ga–Sn–Zn oxide (In:Ga:Sn:Zn = 2:1:1:2), from site to site", "method": "Plane-wave PAW DFT in our DFT code, at the one k-point (¼, ¼, ¼) and at the film's own fixed lattice. r²SCAN found the structures, with the middle of a smooth cutoff at 330 eV in the searches and then at 540 eV. HSE06, DD-PBE0 and HISS are single points at those structures, at 510 eV. DD-PBE0 has 1/ε∞ = 0.259 of exact exchange, by the film's calculated ε∞, and HISS is a double range-separated hybrid. An even number of electrons was relaxed without spin, and then tested for a lower magnetic state in r²SCAN, but in the hybrids only at saddles with a narrow gap. \"HSE06, relaxed\" is no single point, but has each structure converged again in HSE06. At each charge DFT relaxed starting structures about the site, and for a full shell that stayed there a learned potential proposed more. The lowest form at the site was taken, which needn't be the lowest in the cell. Where hops were searched, it then settled, step by step, into any lower minimum that it reaches with its electrons kept, either over less than 0.2 eV or, if that minimum is no hop away, by a way no higher than its lowest hop. Values are for the settled form unless they say otherwise. H was searched throughout one sphere, of radius 3.5 Å about an O, so its forms lie at different places. At +1 it's a hydroxyl. At −1 it was searched as H⁻ on metal, and separately as a hydroxyl beside two electrons that metals trap within 4.2 Å of the H, and a level takes the lower of those in each method unless it says otherwise. That second search mostly began by drawing two metals together as the O between them made way, or by making room for a lone pair on any Sn, Sb or Ge. It had no learned potential, hops or settling, so how fast its form arises is unknown, and charge 0 wasn't started from it. A formation energy has the Fermi level at the conduction edge, counts O from ½O₂ and H from ½H₂ at rest, and has Kumagai and Oba's correction for a charge's images. A level (q/q′) is the Fermi level at which those charges tie. Levels are counted from the same method's conduction edge in the perfect cell, with its atoms at rest, so a negative one is in the gap and a positive one in the band. That edge is at Γ, from a 2×2×2 mesh. Electrons that spread over more than a quarter of the atoms are the band's, and give no value. Atoms' shares and charges, lengths and harmonic wavenumbers are r²SCAN's. A free energy adds the ideal gas and three modes for each atom that comes or goes, and no other change in the film's vibrations or edges. To see whether the glass itself had relaxed, each full shell's form was undone, with any missing O put back in the best of up to 25 holes. A form one hop away wasn't, and may include such a gain. It's the end of one of the lowest few hops, and others may end lower. A metal counts as bonded to O and to H within 2.65 and 2.45 Å for In, 2.35 and 2.2 Å for Ga, 2.6 and 2.35 Å for Sn and 2.5 and 2.25 Å for Zn. A bond to O is broken or made if it passes that by 0.15 Å on both sides. Coordinates are in Å from the O, the vacant site, the H or the middle of two H.", "film's_making": "The film is modelled by 6 cubic and periodic cells of 145 atoms, with no surface and no hydrogen of their own. They're fully oxidised (In at +3, Ga at +3, Sn at +4, Zn at +2), so no cation dopes them, and they have no carriers. A learned potential cooled each from a melt, at 30 K/ps from 1,900 to 700 K, at no pressure. Its cations began mixed at random, and cells so small can't show whether they would separate. 1 more of this film's cells was dropped for beginning to crystallise. r²SCAN relaxed the cells to zero pressure, though a cube keeps a shear stress, mostly of 1 to 2 GPa, and aged them: it put a vacancy (neutral, and +2) or a proton at each O, or a hydride beside each metal atom, relaxed, undid that and relaxed again, and kept forms that were over 0.04 eV lower with no O–O or metal–metal bond. A wider search can still find lower ones. A sputtered or ALD film isn't made so, and its structure may differ.", "known_errors": "A random sample of defects was repeated, across some tens of amorphous oxides of In or Sn with various other cations. At the same structures, 34 r²SCAN levels differed in VASP by 0.03 eV, and 70 formation energies by 0.05 (root mean squares; 2 and 4% of the gap). From each method's conduction edge, 136 levels lay on average 0.53 eV higher in r²SCAN than in the RPA with G₀W₀'s edge, and 0.38 higher in HSE06 (20 and 14% of G₀W₀'s gap). DD-PBE0's and HISS's differed from the RPA's by 2 and 4% of it (root mean squares), though their gaps are 19 and 23% wider. None of those was a one-electron level, or that of a hydroxyl's own search. At 16 sites in ten oxides with other cations than In, Ga and Zn, about 50% more starts were added to r²SCAN's search for a hydroxyl at −1. Fourteen kept their energy within 0.05 eV. One came out 0.09 eV higher, and one 0.74 lower, which lowers its level by about a third of r²SCAN's gap. The following tests are of the same methods in amorphous In–Ga–Zn oxides. At 34 sites r²SCAN's search was repeated with twice the effort and another seed. Of their 60 forms, 49 kept their energy within 0.05 eV. Seven came out lower, by up to 0.4 eV (about 30% of r²SCAN's gap), and four higher, by up to 0.75. Forms in five compositions were relaxed again in cells eight times as large, in r²SCAN at the lower cutoff and with no new search. Some bare vacancies then gave their electrons to the band, and fell by 0.4 to 1.5 eV (30% of r²SCAN's gap or more), so the small cell can hold forms that a film wouldn't. They were all three neutral ones whose filled level lay within 0.3 eV of the conduction edge, three of 13 from there to 0.7, and seven of nine at +1 within 0.6, but none of 13 deeper forms. With electrons kept at the defect, 39 levels moved by 0.05 eV (root mean square; 4% of that gap), and 81 formation energies by 0.06, but 20 others, in which more than five atoms move over 0.5 Å, by 0.18 (15%). Those tests were made before the hydroxyl was searched at −1. With about twice the starts its energy stayed within 0.05 eV at 17 of 24 sites, fell at six, by up to 0.3 eV (about 25% of r²SCAN's gap), and rose at one, by 0.4. A site then also starts from the whole cell's other minima, which lowered about one in eight, by a median of 0.3 eV and up to 1.2. Others may be missed by as much. In cells eight times as large, 20 forms with two electrons trapped beside one H were relaxed again too. Five of the nine whose filled level lay over r²SCAN's conduction edge or within 0.3 eV of it gave them to the band, but none of 11 deeper ones. With their electrons kept, their levels moved by 0.05 eV (root mean square; 3% of r²SCAN's gap). With the hydroxyl, 13 r²SCAN levels differed in VASP by 0.02 eV (2% of the gap), and 11 lay on average 0.57 eV over the RPA's, HSE06's 0.36 over, DD-PBE0's 0.04 under and HISS's 0.06 over (19, 12, 1 and 2% of G₀W₀'s gap). The correction for images puts its whole charge at the H, which by a model of two point charges lowers its level by about 0.02 eV.", "lab_check": "Nothing that this method gives for defects in this film has been checked against measurements. Against six measured amorphous oxides with Sn or Mg, HSE06's gaps were on average 31% too narrow, and HISS's and DD-PBE0's 12 and 15% off (root mean squares). What follows is of the same method in oxides of In, Ga and Zn alone. We found no measured thermodynamic level or formation energy of this defect in an amorphous film, so those and their trends with composition are unchecked. r²SCAN and HSE06 make H a shallow donor in crystalline ZnO, In₂O₃ and β-Ga₂O₃, as H or muonium is observed to be, while DD-PBE0 and HISS put its (+1/−1) level 0.3 eV under β-Ga₂O₃'s conduction edge. In dense amorphous InGaZnO₄ each method makes the lowest H⁺ stabler than the lowest H⁻ up to the conduction edge, in all eight cells, and in HSE06 no neutral atom was stable at any of 58 sites, as measured carriers and muons imply. A hydroxyl beside two trapped electrons, which was searched after that check, is stabler than the cell's lowest H⁺ at the edge in one of them in DD-PBE0 and HISS, and in none in r²SCAN or HSE06. With no bar set, H⁻'s filled level there (at the 50 or so sites where it stood out from the valence band) was on average 27% shallower in HSE06 than a measured state that grows with H but may be OH's, and 3 to 6% deeper in HISS and DD-PBE0. Five of hydrogen's harmonic wavenumbers in crystalline ZnO and In₂O₃ were 5.3% from measured ones in r²SCAN (root mean square, with the stretches' anharmonicity taken out), which just misses our bar of 5%. HSE06's gap of amorphous InGaZnO₄ is 21% under measured ones, and DD-PBE0's and HISS's are 8 to 9% over.", "cell": {"atoms": "In20 Ga10 Sn10 Zn20 O85", "side_Å": 12.07, "film's_density_g/cm³": 6.36}, "site": "cell 1, site 73, an O that was chosen at random, apart from its cell's others", "cell's_gap_eV": {"r²SCAN": 1.35, "HSE06": 2.42, "DD-PBE0": 3.2, "HISS": 3.37, "HSE06, relaxed": 2.49}, "calculated_static_permittivity_in_the_correction": 14.9, "charges": [{"charge": "+1", "starting_structures": "61, of which 18 went to another place or bonding", "hydrogen_is": "a hydroxyl", "hydrogen": [{"nearest_O_Å": 0.982, "next_O_Å": 1.78, "between_those_O_Å": 2.61, "nearest_O's_metals": "Sn at 2.20 Å (6 O), In at 2.24 Å (6 O), Zn at 2.28 Å (5 O)", "Bader_charge_e": 0.61}], "from_the_chosen_site_Å": 3.35, "film's_change": {"furthest_move": "O by 0.76 Å", "move_over_0.5_Å": "2 O", "bonds_broken": "1 Zn–O", "bonds_made": "2 In–O and 1 Ga–O"}, "atoms_within_3.5_Å_xyz": "H 0.00 0.00 0.00; O 0.19 -0.24 -0.93; O -0.06 1.45 1.03; Zn -1.82 0.65 1.48; In 2.40 -0.24 -0.55; O -2.48 0.02 -0.34; Sn -1.45 0.84 -1.93; O -0.93 -0.85 2.31; O 2.36 -0.02 1.56; Zn -0.83 -2.11 -1.76; Ga -0.40 3.11 0.40; O -0.66 -3.11 -0.09; Sn 1.34 1.44 2.59; O -1.77 2.62 -0.97; O 2.44 -2.29 -0.34; Zn -1.48 -2.56 1.63; O 0.21 1.36 -3.12; O -1.37 -0.81 -3.11; Zn 1.40 2.47 -2.04", "H's_wavenumbers_cm⁻¹": [3424, 1166, 550], "formation_energy_eV": {"r²SCAN": -1.02, "HSE06": -0.85, "DD-PBE0": -0.52, "HISS": -0.49, "HSE06, relaxed": -0.81}, "of_which_the_images'_correction_in_r²SCAN_eV": 0.09, "to_add_for_a_free_energy_eV": {"for its H, against 0.05 bar of H₂": {"100 °C": 0.43}}}, {"charge": "0", "searched_without": "any start from the hydroxyl beside trapped electrons, which with one electron may be a form too, and the lowest", "starting_structures": "2, of which 1 trapped their charge elsewhere in the film and 1 gave electrons to the conduction band", "no_form": "r²SCAN found none here, and the hybrids weren't tried."}, {"charge": "−1", "searched_as": "H⁻ on metal", "starting_structures": "45, of which 7 went to another place or bonding and 11 gave electrons to the conduction band", "hydrogen_is": "H on metal", "hydrogen": [{"nearest_O_Å": 2.283, "its_metals": "Ga at 1.59 Å (4 O), Sn at 1.91 Å (5 O)", "Bader_charge_e": -0.48}], "from_the_chosen_site_Å": 2.46, "film's_change": {"furthest_move": "O by 1.49 Å", "move_over_0.5_Å": "1 O, 1 Zn and 1 Ga", "bonds_broken": "1 Ga–O, 1 Sn–O and 1 Zn–O", "bonds_made": "2 In–O and 1 Zn–O"}, "atoms_within_3.5_Å_xyz": "H 0.00 0.00 0.00; Ga 1.13 0.08 -1.12; Sn -1.15 -0.91 1.22; O -1.39 1.24 1.32; O 2.36 -0.88 0.05; O 0.69 1.86 -1.61; In 0.13 2.56 0.28; O -2.41 -1.04 -0.38; O -0.26 -2.61 0.40; O 0.43 -1.11 -2.39; O 0.28 -0.59 2.66; O 1.48 1.87 1.79; Ga -3.06 0.49 -1.08; In 2.45 -0.51 2.28; O -2.06 1.13 -2.49; In -0.31 -2.97 -1.67", "H's_wavenumbers_cm⁻¹": [2028, 879, 625], "highest_filled_Kohn–Sham_level_with_over_8%_on_H,_where_near_or_over_the_valence_edge_eV": {"HISS": -3.23}, "formation_energy_eV": {"r²SCAN": 1.69, "HSE06": 1.49, "DD-PBE0": 1.13, "HISS": 0.92, "HSE06, relaxed": 1.44}, "of_which_the_images'_correction_in_r²SCAN_eV": 0.08, "to_add_for_a_free_energy_eV": {"for its H, against 0.05 bar of H₂": {"100 °C": 0.33}}}, {"charge": "−1", "searched_as": "a hydroxyl beside two trapped electrons", "starting_structures": "114, of which 85 gave electrons to the conduction band, 3 went to another place or bonding and 4 trapped their charge elsewhere in the film", "hydrogen_is": "a hydroxyl", "hydrogen": [{"nearest_O_Å": 0.978, "next_O_Å": 1.82, "between_those_O_Å": 2.67, "nearest_O's_metals": "Ga at 1.91 Å (6 O), Zn at 1.93 Å (4 O)", "Bader_charge_e": 0.61}], "trapped_electrons": {"of_the_highest_filled_level": "In with 4 O has 22% (and gains 0.67 e), In with 5 O has 11% (and gains 0.33 e)", "closest_of_those_metals": "In–In at 2.83 Å, against 3.98 in the perfect film"}, "from_the_chosen_site_Å": 1.8, "film's_change": {"furthest_move": "In by 1.43 Å", "move_over_0.5_Å": "1 In and 1 O", "bonds_broken": "3 In–O", "bonds_made": "1 In–O"}, "atoms_within_3.5_Å_xyz": "H 0.00 0.00 0.00; O 0.43 -0.77 0.42; O -1.51 1.02 0.02; In -2.26 -0.85 0.53; Ga 0.76 -0.67 2.29; Zn 1.28 -2.09 -0.71; Ga -0.64 2.29 1.00; O -1.43 -1.47 -1.73; O 0.47 1.40 2.24; O 0.97 2.52 -0.17; O -0.22 0.87 -2.65; In 1.77 1.33 -1.87; O -1.58 -0.62 2.50; O 3.02 0.92 -0.11; Zn 2.19 2.07 1.44; O 1.21 -1.73 -2.59; Zn -2.50 1.78 -1.37; Ga -0.28 -0.89 -3.25; O -1.78 -2.87 0.61", "H's_wavenumbers_cm⁻¹": [3442, 1055, 792], "trapped_electrons'_Kohn–Sham_level_eV": {"r²SCAN": 0.3, "HSE06": -0.09, "DD-PBE0": -0.76, "HISS": -0.46, "HSE06, relaxed": -0.35}, "formation_energy_eV": {"r²SCAN": 1.28, "HSE06": 1.15, "DD-PBE0": 0.84, "HISS": 1.01, "HSE06, relaxed": 1.08}, "of_which_the_images'_correction_in_r²SCAN_eV": 0.08, "to_add_for_a_free_energy_eV": {"for its H, against 0.05 bar of H₂": {"100 °C": 0.44}}, "relaxed_at_+1,_in_r²SCAN_at_the_lower_cutoff": {"over_the_form_given_at_+1_eV": 0.93, "film's_furthest_atom_from_its_first_place_Å": 0.67}}], "level_(+1/−1)_from_the_conduction_edge_eV": {"r²SCAN": 1.15, "HSE06": 1.0, "DD-PBE0": 0.68, "HISS": 0.7, "HSE06, relaxed": 0.95}, "that_level_with_each_form_at_−1_eV": {"searched as H⁻ on metal": {"r²SCAN": 1.36, "HSE06": 1.17, "DD-PBE0": 0.83, "HISS": 0.7, "HSE06, relaxed": 1.13}, "searched as a hydroxyl beside two trapped electrons": {"r²SCAN": 1.15, "HSE06": 1.0, "DD-PBE0": 0.68, "HISS": 0.75, "HSE06, relaxed": 0.95}}, "stable_charge_at_the_conduction_edge,_before_any_hop": {"r²SCAN": "+1", "HSE06": "+1", "DD-PBE0": "+1", "HISS": "+1", "HSE06, relaxed": "+1"}, "those_methods_agree_on_it": true, "notes": ["In the second form at −1, in r²SCAN and HSE06, the highest filled level lies over the conduction edge or within 0.3 eV of it, so in a larger cell the band may take its electrons."], "note_on_the_runs": "A run of rough relaxations has up to four, with the time of all and the steps of the longest.", "run_times": ["rough r²SCAN relaxations of a search, in our DFT code, 66 runs (145 to 146 atoms): 44 to 1,549 s each on 4 vCPUs (AMD EPYC, Intel Xeon).", "relaxations with a learned potential, and not DFT, 2 runs (146 atoms): 6 to 7 s each on one shared H100.", "r²SCAN relaxation and single point, in our DFT code, 6 runs (145 to 146 atoms): 130 to 630 s each on 8 vCPUs (AMD EPYC, Intel Xeon).", "single points in HSE06, DD-PBE0, HISS, with the search for lower states, in our DFT code, 4 runs (145 to 146 atoms): 37 to 72 s each on one H100.", "HSE06 relaxation and single point, in our DFT code, 4 runs (145 to 146 atoms): 21 to 34 s each on one H100.", "r²SCAN force constants by finite differences, in our DFT code, 3 runs (146 atoms): 210 to 398 s each on 8 vCPUs (AMD EPYC).", "the molecule H₂ in each method, in our DFT code (2 atoms): 61 s on one H200.", "single points in r²SCAN, HSE06, DD-PBE0, HISS, with the search for lower states, in our DFT code (145 atoms): 96 s on one H100.", "single points in HSE06, with the search for lower states, in our DFT code (145 atoms): 31 s on one H100."]}